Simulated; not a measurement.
{"formula": "GdPt2Ge2", "space_group": "P4/nmm", "property": "magnetic moments under pressure", "method": {"name": "r²SCAN, from cells of slightly less and more volume with the shape and atoms relaxed, at 0 K", "program": "dft", "known_error": "In our tests of r²SCAN on three strongly magnetic metals, the net moment's fall with pressure was within 12% of the measured one in two of them, but three times too small in YFe₂, and in 29 crystals whose d ln m/d ln V was 1 or more, another meta-GGA found no magnetic order in half, and typically differed by a factor of two in the rest."}, "notes": ["The values leave out spin–orbit coupling.", "The remaining notes are on the crystal's structure and ground state.", "r²SCAN can choose the wrong magnetic order in a metal."], "caution": "Some of these results are doubtful; see the notes after them.", "values": {"log_moment_slope_with_log_volume": 0.02, "hydrostatic_bulk_modulus_GPa": 143}, "structure": {"origin_choice": 2, "cell": {"a": 4.313, "c": 9.997}, "sites": [["Gd", "2c", 0.25, 0.25, 0.2513], ["Pt", "2a", 0.75, 0.25, 0], ["Pt", "2c", 0.25, 0.25, 0.625], ["Ge", "2b", 0.75, 0.25, 0.5], ["Ge", "2c", 0.25, 0.25, 0.8682]], "relaxed_in": "r²SCAN", "starting_structure": "a calculated one from the Open Quantum Materials Database"}, "ground_state": {"method": "r²SCAN", "program": "dft", "energy_above_hull_meV_per_atom": 15, "magnetic_order": "antiferromagnetic"}, "notes_on_the_results": {"notes": ["With 2% less and more volume (steps of 0.02 in ln V), and the shape and atoms relaxed, in the same magnetic order, the pressure changes by +2.99 and −2.72 GPa, which is a bulk modulus of 143 GPa. Each 1% of volume changes a by 0.40% and c by 0.20%.", "The integral of the spin density's size, which is 1.46 μB per atom, changes by −0.04% when squeezed and by +0.03% when stretched, so d ln m/d ln V is 0.02.", "Its elastic constants didn't settle whether the structure is mechanically stable, and these results are for it with its symmetry kept.", "The remaining notes are on the crystal's structure and ground state.", "The crystal lies 15 meV per atom above another structure of this formula, one built by analogy with a form of LaPt₂Ge₂, in space group P2_1/c.", "In its magnetic order, a distortion strains the crystal by up to 0.2%, which is averaged out in the structure that is given."]}, "run_times": {"this_property": ["r²SCAN relaxation in a fixed cell, 8 runs (20 atoms, 240 k-points, spin-polarised): from 74 s (3 steps) to 2.1 min (4 steps) on 16 vCPUs (AMD EPYC), summing to 13 min."]}}